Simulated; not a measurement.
{"defect": "a vacancy of O", "place": "1.3 Å from the electrode's outer plane at interface 2", "stack": "amorphous HfO₂ between W(110) electrodes", "series": ["A vacancy of O, in a stack of amorphous HfO₂ between W(110) electrodes, by its depth", "A vacancy of O at the interface, for amorphous HfO₂ between electrodes, by the electrode"], "model": "The clean cell has 236 atoms and an area of 114 Å², with sides of 10.4 and 11.0 Å. It repeats the electrode and the oxide with no vacuum, so it's a shorted capacitor with two interfaces, whose outer planes of metal are 19.4 Å apart. The electrode is 5 atomic planes of bcc W(110). It has r²SCAN's lattice. The oxide has its exact formula, with no further oxygen for the electrode. So thin a glass lies partly in layers along the electrodes. In r²SCAN this glass's bands lie about 0.3 eV lower in its middle than near its faces, which a charged defect feels, and which the given edges average out. The learned potential PET-MAD melted the oxide and cooled it over 19 ps to its bulk's density, with springs that kept the electrode whole and the layers from mixing. r²SCAN took one of 2 such stacks, in which less space charge was frozen than in the lowest, moved oxygen between its faces and its middle to let out a frozen charge, tried 56 local disturbances on it (none of the last round lowered it by over 0.06 eV), and relaxed its atoms and period. It is one model, and a real interface has many structures. A barrier comes from a straight line through the oxide's inner potentials, extended towards the metal, though in a glass they can bend. ", "method": "Plane-wave PAW DFT, with waves that fade out about a cutoff of 510 eV and end at 561, a shifted 2×2×1 k-mesh and 0.2 eV of Gaussian smearing, extrapolated to none. The meta-GGA r²SCAN relaxed all the atoms. The screened hybrid HSE06, the meta-GGA LAK and the GGA PBEsol are single points on its structures. Each functional's last run had a search for lower electronic states, and a free spin unless a note says otherwise. A hybrid gives the oxide the widest gap of these, and is the least suited to the metal. The learned potential PET-MAD relaxed 11 starts at this site. r²SCAN relaxed 3 of the resulting forms. Before r²SCAN's lowest form was chosen, another learned potential relaxed 64 distortions of the best so far, and r²SCAN relaxed 1 of the new forms that it gave. The lattice is the clean stack's. Every formation energy includes r²SCAN's step to a 4×4×1 mesh, which is +0.00 eV. The oxide's band edges are its bulk's in the same functional, lined up by the potential at its inner atoms. A glass's lie in the tails of its bands. The cell is neutral, so any charge on the defect comes from the electrodes, whose Fermi level sets it. Every value is for this cell's 8.8 × 10¹³ defects per cm², with no correction to a lone defect. Inside the oxide that density favours smaller charges, lowers a positive defect's levels and raises a negative one's. No value has vibrations or temperature.", "known_errors": "Against 10 measured barriers for electrons, in stacks with stoichiometric interfaces, HSE06 was 1.34 eV off on average (42% of their size), mostly too low. That failed our check, as it did no better between like cases than predicting no change. Against 8 measured barriers for electrons, in stacks with oxidised interfaces, HSE06 was 0.80 eV off on average (25% of their size), mostly too low. That failed our check, as it did no better between like cases than predicting no change. A defect's shift of the barrier had the measured sign in 9 of 9 cases in HSE06, as a median over sites, though 7 of those medians were under 0.1 eV. No formation energy or size of a shift was checked. Where this model's barriers differ from a real gate's, a defect inside the oxide can take another charge there, and its energy differs by about its charge times that. In r²SCAN, doubling the cell's area (at one k-point) lowered the formation energies of charged defects inside the oxide by 0.07 to 0.21 eV in HfO₂ (four cases, averaging 3.5% of their mean size) and by 0.4 to 0.5 eV in SiO₂ (three, 23%). It moved two in amorphous Al₂O₃ by −0.1 and +0.7 eV, the second of which had rebuilt the small cell's glass, and two at an interface by up to 0.06 eV. A harder search, from other random starts, agreed within 0.02 eV in 22 of 23 sampled cases, and lowered one O vacancy in a glass by 1.4 eV (23%). Both used only PET-MAD. Further starts from another learned potential lowered 5 of 50 cases by over 0.1 eV, by a median of 0.4 eV (19%) and up to 4.8, and the method says whether this case had those. No search annealed, so a lower form can still be missed, above all in a glass.", "conventions": "A formation energy exchanges atoms with O₂ molecules. Edges and peaks count from the Fermi level, and the near atoms' places from the defect, with z rising through the oxide from interface 1 to 2. The barrier runs from the Fermi level to the oxide's conduction edge. The bands' shift fades towards a far electrode because the two are shorted. The barrier's shift follows that of the bands back to the nearer interface, and a positive one raises the electrode's effective work function. A peak is one in the density of Kohn–Sham states on the oxide's atoms near the defect, between −5 and +2.8 eV, and isn't a charge transition level. An orbital of both spins that lay wholly on those atoms would count as two states. The energy of moving this site's O atom elsewhere is the vacancy's formation energy plus that of the O in its new place, in a separate cell with r²SCAN's structure, so the two don't interact. A negative scavenging energy means that the electrode's interior would take it. An O that is added at the interface often takes another's site and pushes that one along it or into the oxide, so its energy depends on this model's structure.", "the_site_in_the_clean_stack_in_r²SCAN": [{"atom": "O149", "bonds_angstrom": ["W 2.07", "W 2.10", "W 2.18", "Hf 2.20"], "bader_charge": -1.28}], "formation_energy_eV": {"HSE06": 4.08, "LAK": 4.25, "r²SCAN": 4.29, "PBEsol": 4.12}, "scavenging_energies_eV": {"between the electrode's inner atoms": {"HSE06": 4.6, "LAK": 4.91, "r²SCAN": 4.47, "PBEsol": 4.03}}, "moving_its_O_to_the_nearer_interface_eV": {"HSE06": -0.57, "LAK": -0.81, "r²SCAN": -0.64, "PBEsol": -0.58}, "electron_barrier_of_the_clean_interface_eV": {"HSE06": 1.48, "LAK": 1.19, "r²SCAN": 1.14, "PBEsol": 0.95}, "shift_of_that_barrier_eV": {"HSE06": 0.03, "LAK": 0.04, "r²SCAN": 0.03, "PBEsol": 0.03}, "agreement_of_the_functionals": {"formation_energy": "the same sign in all, with a spread of 0.21 eV, or 5% of its mean size", "shift_of_the_barrier": "the same sign in all, with a spread of 0.01 eV"}, "relaxed_structure": {"r²SCAN": {"bonds_angstrom": {"W11": {"O169": 2.25, "W7": 2.69, "W4": 2.69, "W26": 2.74, "W15": 2.74, "W10": 2.79, "W23": 2.85, "W6": 3.12, "W19": 3.19, "W30": 3.26, "W8": 3.26, "Hf98": 3.72}, "W7": {"O136": 2.21, "W11": 2.69, "W6": 2.71, "W1": 2.79, "W22": 2.87, "W16": 2.89, "W19": 2.9, "W3": 3.2, "W4": 3.21, "W26": 3.24, "W17": 3.29}, "W6": {"W26": 2.67, "W5": 2.7, "W7": 2.71, "W21": 2.72, "W3": 2.76, "W10": 2.81, "W11": 3.12, "W22": 3.13, "W25": 3.16, "W2": 3.2}, "Hf98": {"O93": 1.98, "O136": 2.09, "O148": 2.15, "O156": 2.16, "O90": 2.19, "O130": 2.23, "W11": 3.72}}, "distances_across_the_vacancy_angstrom": {"W7–W6": {"now": 2.71, "clean": 2.8}, "W11–W7": {"now": 2.69, "clean": 2.87}, "W11–W6": {"now": 3.12, "clean": 3.17}, "W7–Hf98": {"now": 3.52, "clean": 3.64}, "W11–Hf98": {"now": 3.72, "clean": 3.86}, "W6–Hf98": {"now": 4.07, "clean": 3.96}}, "largest_move_of_a_host_atom_angstrom": {"within 5 Å": 0.18, "beyond": 0.06}, "near_atoms_angstrom": {"W11": [-0.69, -1.34, 1.22], "W7": [-0.93, 1.34, 1.1], "Hf98": [-0.33, 0.16, -2.16], "W6": [1.69, 0.68, 1.33], "O136": [-0.95, 1.82, -1.06], "O93": [1.57, -0.4, -2.01], "O169": [-0.03, -2.83, -0.32], "O130": [-2.35, -0.77, -2.01], "W10": [1.99, -2.11, 1.32], "W26": [0.48, -0.35, 3.49], "Hf173": [0.68, 3.22, -1.35], "Hf201": [-1.73, -2.71, -1.58], "Hf126": [2.96, -1.57, -1.29], "O90": [0.66, 1.88, -3.1], "W4": [-3.32, -0.79, 1.4], "O156": [-0.48, -1.64, -3.35], "W3": [1.47, 3.43, 1.43], "W19": [-2.14, 0.31, 3.53], "O148": [-1.62, 0.85, -3.74], "W22": [0.22, 2.38, 3.51], "W15": [-0.43, -4.06, 1.43], "W1": [-3.65, 1.96, 1.27], "W5": [4.3, 0.03, 1.26], "W16": [-1.25, 4.2, 1.26], "W23": [-1.9, -2.42, 3.56], "W30": [0.73, -3.09, 3.58], "W25": [3.15, -1.04, 3.55], "W8": [-3.14, -3.5, 1.24], "W21": [2.88, 1.67, 3.57], "W2": [4.13, 2.73, 1.46], "W17": [-2.4, 3.01, 3.53]}}}, "other_minima_without_the_electronic_search": {"r²SCAN": [{"eV_higher": 0.36}]}, "electrons": {"HSE06": {"oxide_edges_nearest_the_defect_in_the_clean_stack_eV": {"valence": -4.07, "conduction": 1.48}, "those_edges_as_the_layer_of_defects_shifts_them_eV": {"valence": -4.04, "conduction": 1.51}, "peaks_that_it_adds_in_that_gap": "none found", "bader_electrons_gained_by_the_electrode": 1.07, "bader_charges": {"W11": -0.04, "W7": 0.24, "W6": 0.01, "Hf98": 2.62}, "their_changes_from_the_clean_stack": {"W11": -0.45, "W7": -0.29, "W6": -0.22, "Hf98": -0.12}, "spin_on_the_near_atoms_muB": 0.0, "shift_of_the_oxide's_bands_eV_by_distance_from_that_interface": {"5 Å": 0.03, "8 Å": 0.02, "10 Å": 0.02, "13 Å": 0.02, "16 Å": 0.01}}, "LAK": {"oxide_edges_nearest_the_defect_in_the_clean_stack_eV": {"valence": -3.39, "conduction": 1.19}, "those_edges_as_the_layer_of_defects_shifts_them_eV": {"valence": -3.35, "conduction": 1.23}, "peaks_that_it_adds_in_that_gap": "none found", "bader_electrons_gained_by_the_electrode": 1.1, "bader_charges": {"W11": -0.07, "W7": 0.24, "W6": 0.01, "Hf98": 2.62}, "their_changes_from_the_clean_stack": {"W11": -0.46, "W7": -0.28, "W6": -0.21, "Hf98": -0.12}, "spin_on_the_near_atoms_muB": 0.08, "shift_of_the_oxide's_bands_eV_by_distance_from_that_interface": {"5 Å": 0.03, "8 Å": 0.03, "10 Å": 0.02, "13 Å": 0.02, "16 Å": 0.01}}, "r²SCAN": {"oxide_edges_nearest_the_defect_in_the_clean_stack_eV": {"valence": -3.3, "conduction": 1.14}, "those_edges_as_the_layer_of_defects_shifts_them_eV": {"valence": -3.27, "conduction": 1.17}, "peaks_that_it_adds_in_that_gap": "none found", "bader_electrons_gained_by_the_electrode": 1.05, "bader_charges": {"W11": -0.03, "W7": 0.24, "W6": 0.0, "Hf98": 2.57}, "their_changes_from_the_clean_stack": {"W11": -0.44, "W7": -0.28, "W6": -0.22, "Hf98": -0.12}, "spin_on_the_near_atoms_muB": 0.0, "shift_of_the_oxide's_bands_eV_by_distance_from_that_interface": {"5 Å": 0.03, "8 Å": 0.02, "10 Å": 0.02, "13 Å": 0.02, "16 Å": 0.01}}, "PBEsol": {"oxide_edges_nearest_the_defect_in_the_clean_stack_eV": {"valence": -2.94, "conduction": 0.95}, "those_edges_as_the_layer_of_defects_shifts_them_eV": {"valence": -2.92, "conduction": 0.97}, "peaks_that_it_adds_in_that_gap": "none found", "bader_electrons_gained_by_the_electrode": 0.98, "bader_charges": {"W11": 0.0, "W7": 0.23, "W6": 0.0, "Hf98": 2.45}, "their_changes_from_the_clean_stack": {"W11": -0.42, "W7": -0.27, "W6": -0.23, "Hf98": -0.12}, "spin_on_the_near_atoms_muB": 0.0, "shift_of_the_oxide's_bands_eV_by_distance_from_that_interface": {"5 Å": 0.03, "8 Å": 0.02, "10 Å": 0.02, "13 Å": 0.02, "16 Å": 0.01}}}, "run_times": ["search of the defect's forms with the learned potential PET-MAD, 3 runs (235 to 237 atoms): 122 to 378 s each on 16 vCPUs (AMD EPYC, Intel Xeon).", "relaxation with r²SCAN, 23 runs (235 to 237 atoms): 138 to 875 s each on 16 vCPUs (AMD EPYC, Intel Xeon).", "single point with r²SCAN, 8 runs (235 to 237 atoms): 266 to 2,004 s each on 32 vCPUs (AMD EPYC, Intel Xeon).", "relaxations with a learned potential, and not DFT, 3 runs (235 to 237 atoms): 7 to 12 s each on one shared H100.", "single point with HSE06, 4 runs (235 to 237 atoms): 240 to 299 s each on one H200.", "single point with LAK, 3 runs (235 to 237 atoms): 2,679 to 3,771 s each on 32 vCPUs (AMD EPYC, Intel Xeon).", "single point with PBEsol, 4 runs (235 to 237 atoms): 424 to 616 s each on 32 vCPUs (AMD EPYC, Intel Xeon).", "survey of an interstitial's places with the learned potential PET-MAD, 2 runs (237 atoms): 123 to 147 s each on 16 vCPUs (AMD EPYC, Intel Xeon).", "single point with LAK (237 atoms): 148 s on one H100."]}